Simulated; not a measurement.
{"formula": "TlPuSe2", "space_group": "R-3m", "property": "band gap", "method": {"name": "HSE06, without phonons or spin–orbit coupling", "program": "our DFT code", "known_error": "We have no test on such magnets, and in our tests on four magnetic dioxides of actinides HSE06 missed the measured gap by 0.3 eV on average."}, "notes": ["Whether the gap is direct is judged in the zone of the magnetic cell, which is twice as large as the crystal's primitive cell and folds its bands.", "Spin–orbit coupling, which is left out, splits a partly filled f shell, and may change this gap markedly.", "The remaining notes are on the crystal's structure and ground state.", "A partly filled 5f shell has several states in r²SCAN, and a calculation can end in one that is up to 0.1 eV per atom above the lowest, with another gap and another ranking of the magnetic orders.", "r²SCAN puts the filled 5f levels of plutonium too high and the empty ones too low, so the real gap may be much wider than r²SCAN's.", "r²SCAN+rVV10 can choose the wrong magnetic order, or give one to a crystal that really has none."], "caution": "The crystal's structure or ground state is in some doubt; see the notes after the results.", "structure": {"cell": {"a": 4.265, "c": 22.781}, "sites": [["Tl", "3a", 0, 0, 0], ["Pu", "3b", 0, 0, 0.5], ["Se", "6c", 0, 0, 0.2362]], "relaxed_in": "r²SCAN+rVV10", "starting_structure": "a calculated one from the Alexandria database"}, "values": {"band_gap_eV": 1.88, "gap_type": "indirect", "least_direct_gap_eV": 2.49, "band_gap_with_spin_orbit_eV": null}, "ground_state": {"method": "r²SCAN+rVV10", "program": "our DFT code", "energy_above_hull_meV_per_atom": 0, "band_gap_eV": 0.32, "band_gap_with_spin_orbit_eV": 0.35, "magnetic_order": "antiferromagnetic"}, "repeats": [{"of": "relaxation and ground state", "report": ["Where the record gives no value, any figure that this repeat has for it isn't a value either.", "VASP relaxed TlPuSe₂ again in r²SCAN+rVV10, from our DFT code's structure but with its own starting spins, with VASP's own PAW files and energies of the elements. Our DFT code's values are in brackets.", "It has space group R-3m, with a = 4.257 Å (4.265 Å), c = 22.836 Å (22.781 Å).", "Formation energy: −1.386 eV per atom (−1.396).", "Volume: 29.86 Å³ per atom (29.90).", "Gap in HSE06: 2.29 eV (1.88).", "Gap in r²SCAN+rVV10: 0.84 eV (0.32).", "Net moment: 0.00 μB per formula unit (0.00).", "Largest site moment: 4.80 μB (4.83).", "Magnetism: antiferromagnetic, with no net moment. Spins are opposed in 2/3 of the Pu–Pu pairs at 4.26 Å. The spins form (110) layers 2.1 Å apart, two up and two down. The moments within atomic spheres, whose radii are about 0.4 of each atom's shortest bond and so grow with it, are Pu ±4.80 μB.", "This is the lowest state found from five collinear starts. On the structure relaxed from parallel spins, rougher runs with fewer k-points give the states these energies in meV per Pu, by the share of Pu–Pu pairs that are opposed: this order (2/3 at 4.27 Å, 1/3 at 7.40 Å and 1/3 at 7.95 Å), −186; 2/3 at 4.27 Å, 2/3 at 7.40 Å and 1/3 at 7.95 Å, −182; 2/3 at 4.27 Å, 2/3 at 7.40 Å and 2/3 at 7.95 Å, −181; parallel, 0. With each relaxed and with the full k-points, this state lies 83 meV per Pu below parallel spins. The list leaves out further states, from +3.3 up. In the list, the state at 0 is a metal.", "The fillings of the 5f orbitals in these states weren't compared, so some of the difference between them may not be a coupling of the spins. A test from parallel spins can end in the filling that they have here, and so can't rule that out.", "This order strains the crystal by up to 0.8%, which is averaged out in the structure above."], "run_times": {"this_calculation": ["The learned potential PET-OMat, finite-difference Hessian to precondition DFT's relaxation, 8 runs: from 8 s (16 atoms) to 16 s (8 atoms) on 4 vCPUs (AMD EPYC), summing to 98 s."]}}], "notes_on_the_results": {"notes": ["HSE06 with spin–orbit coupling isn't set up here for magnets. The change that the coupling makes in r²SCAN+rVV10 would leave a gap of 1.91 eV, but what it does to this partly filled shell there needn't hold in HSE06.", "The remaining notes are on the crystal's structure and ground state.", "The ground state's moments on plutonium are the spins alone, without the orbital moments that spin–orbit coupling brings. The real moments on plutonium, and their order, may be quite different, or they may vanish.", "A distortion to a lower symmetry strains the crystal by up to 0.9%, which is averaged out in the structure that is given."]}, "run_times": {"this_property": ["Our DFT code, HSE06 single point with band energies, 2 runs (8 atoms, 30 k-points, bands at 9 k-points, spin-polarised): 7.2 to 44 min each on 16 vCPUs (Intel Xeon).", "Our DFT code, PBEsol+U single point, 2 runs (8 atoms, 12 k-points, spin-polarised): 8 to 22 s each on 4 vCPUs (Intel Xeon).", "Our DFT code, PBEsol+U search for the lowest filling of the orbitals (8 atoms, 12 k-points, spin-polarised, light settings): 2.0 min on 4 vCPUs (Intel Xeon).", "Together these used 14 vCPU-hours."]}}